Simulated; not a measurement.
{"formula": "ZnIn2CrO6", "space_group": "P1", "property": "magnetic ordering temperature, exchange couplings and magnons", "method": {"name": "r²SCAN+U (U = 1 eV on Cr) fit to collinear orders' energies, with a classical Monte Carlo", "program": "The DFT code and UppASD 6.0.2", "known_error": "On oxides and fluorides with a U it was mostly too low, and came within a quarter of the measured ordering temperature for 7 of 9 in our first test but only 1 of 11 in a second, where it gave 0.1 to 2 times the measured one, and it was far too high for a ferromagnetic iodide."}, "notes": ["The couplings are from the energies of collinear orders, with the relaxed crystal held. 20 runs were made, in cells of up to 40 atoms. The k-meshes have 48 to 108 points.", "The Curie–Weiss temperature is much rougher than an ordering temperature, and can have the wrong sign where couplings compete.", "A coupling's neighbours are the number of such pairs that an atom of its first site has, on average.", "With the same couplings, quantum spins S would have mean-field and Curie–Weiss temperatures (S + 1)/S times as large as these classical ones.", "With a U the couplings and magnons may still be too strong. Classical spins order too low, which can hide that in the temperature.", "The remaining notes are on the crystal's structure and ground state.", "r²SCAN+U can choose the wrong magnetic order, or give one to a crystal that really has none."], "structure": {"cell": {"a": 5.222, "b": 5.298, "c": 5.549, "alpha": 117.96, "beta": 90.87, "gamma": 119.04}, "sites": [["Zn", "1a", 0, 0, 0], ["In", "1a", 0.2329, 0.4644, 0.6732], ["In", "1a", 0.7437, 0.4678, 0.185], ["Cr", "1a", 0.5258, 0.0393, 0.549], ["O", "1a", 0.1799, 0.9579, 0.3493], ["O", "1a", 0.3216, 0.9576, 0.8336], ["O", "1a", 0.4456, 0.6095, 0.37], ["O", "1a", 0.6406, 0.5238, 0.8294], ["O", "1a", 0.803, 0.2002, 0.3424], ["O", "1a", 0.9044, 0.2229, 0.8379]], "relaxed_in": "r²SCAN+U (U = 1 eV on Cr)", "starting_structure": "a calculated one from the Alexandria database"}, "values": {"curie_temperature_K": 30, "mean_field_temperature_K": 45, "curie_weiss_temperature_K": 45, "model_keeps_the_order": true, "magnon_bandwidth_meV": 24, "spin_wave_stiffness_meV_Å2": 38, "exchange_stiffness_pJ_per_m": 0.27, "mean_spins_with_what_they_induce_μB": {"Cr": 2.0}, "chief_couplings": [{"pair": "Cr–Cr", "distance_Å": 5.22, "neighbours": 2, "J_meV": 3.39}, {"pair": "Cr–Cr", "distance_Å": 5.3, "neighbours": 2, "J_meV": 1.44}, {"pair": "Cr–Cr", "distance_Å": 5.34, "neighbours": 2, "J_meV": -0.87}, {"pair": "Cr–Cr", "distance_Å": 5.55, "neighbours": 2, "J_meV": 0.77}, {"pair": "Cr–Cr", "distance_Å": 5.55, "neighbours": 2, "J_meV": 0.27}, {"pair": "Cr–Cr", "distance_Å": 5.59, "neighbours": 2, "J_meV": 0.6}, {"pair": "Cr–Cr", "distance_Å": 7.56, "neighbours": 2, "J_meV": 0.18}]}, "ground_state": {"method": "r²SCAN+U", "program": "dft", "energy_above_hull_meV_per_atom": 93, "magnetic_order": "ferromagnetic"}, "notes_on_the_results": {"notes": ["They are fitted to E = −Σ J e·e over pairs of unit vectors, so a positive J favours parallel spins. There are 7 couplings, out to 7.6 Å, which take in those of longer bonds. The fit misses the energies by 0.02 meV per spin, where those energies span 12 meV per spin.", "All of one atom's couplings add up to: Cr +11.6 meV.", "In the model this order is stable against every small turn, so no spiral, canting or other order lies lower.", "The magnons are from linear spin-wave theory without anisotropy. Their stiffness is the geometric mean of three principal values that run from 11 to 120 meV Å².", "The remaining notes are on the crystal's structure and ground state.", "In our tests on oxides of tetravalent or pentavalent Cr, so narrow a gap in r²SCAN with a U was typically a quarter of HSE06's. So it may be several times too narrow, though the only one that we could set against measurement was too wide."]}, "run_times": {"this_property": ["r²SCAN+U single point, 20 runs (spin-polarised): from 15 s (20 atoms, 90 k-points) to 53 s (40 atoms, 48 k-points) on 16 vCPUs (AMD EPYC), summing to 9.2 min.", "UppASD, classical Heisenberg Monte Carlo temperature scan with the model's ground state and spin waves (1 spin and 7 couplings per cell, supercells of some thousands of spins): 20 s on 16 vCPUs (AMD EPYC).", "Together these used 2.5 vCPU-hours."]}}